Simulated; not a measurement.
{"formula": "Bi", "space_group": "R-3m", "property": "sound speeds, the Debye temperature, and rough estimates of the thermal conductivity", "method": {"name": "Christoffel's equation for sound, starting from the crystal as relaxed in PBE+D3", "program": "dft", "run_in": "PBE+D3", "by_quantity": ["Debye temperature, longitudinal speed of sound, transverse speed of sound: PBE+D3, from the elastic constants"], "in_general": "The elastic constants, from strained cells in the ground state's own method, give the speeds and the Debye temperature. Cahill's model gives the conductivity of a glass, and Slack's formula a rough one for the crystal, with no scattering calculated and the anharmonicity guessed from Poisson's ratio. In our test on 51 measured crystals, with r²SCAN's elastic constants, Slack's was typically off by a factor of 2.6, either way. The ground state's own program gives the stresses. Our own scripts fit the elastic constants to them, and apply the published formulas."}, "values": {"longitudinal_sound_speed_of_a_polycrystal_in_km/s": 2.54, "shear_sound_speed_of_a_polycrystal_in_km/s": 1.37, "Debye_mean_of_the_sound_speeds_in_km/s": 1.47, "highest_sound_speed_in_any_direction_in_km/s": 3.03, "lowest_sound_speed_in_any_direction_in_km/s": 1.05, "acoustic_impedance_of_a_polycrystal_in_MRayl": 25.5, "Debye_temperature_from_the_elastic_constants_in_K": 135, "least_lattice_thermal_conductivity_at_300_K_by_Cahill's_model_in_W/(m_K)": 0.27, "lattice_thermal_conductivity_at_300_K_by_Slack's_formula_in_W/(m_K)": null}, "structure": {"cell": {"a": 4.533, "c": 11.653}, "sites": [["Bi", "6c", 0, 0, 0.2372]], "relaxed_in": "PBE+D3", "starting_structure": "a measured one from the Crystallography Open Database"}, "notes_on_the_results": {"notes": ["Sound, from the elastic constants by the DFT code's PBE+D3: in a polycrystal 2.54 km/s lengthwise and 1.37 in shear, from a bulk modulus of 39.6 GPa, a shear modulus of 19.0 GPa and a density of 10.04 g/cm³. Its acoustic impedance is 25.5 MRayl.", "The three waves' speeds in km/s are 2.86, 1.92 and 1.05 along a; 2.10, 1.39 and 1.39 along c. Over all directions they range from 1.05 to 3.03.", "Debye temperature: 135 K, from a mean speed of 1.47 km/s, which is over the single crystal's directions and weights the slowest waves most.", "Cahill's model gives 0.27 W/(m K) at 300 K for the conductivity that its lattice would have as a glass, which is roughly the least that it could have.", "In PBE+D3 it is a metal, whose electrons carry and scatter heat, so Slack's estimate is left out."]}, "run_times": {"this_calculation": ["PBE+D3 relaxation in a fixed cell for the elastic constants, 4 runs (2 atoms, 18×18×18 k-mesh): from 24 s to 51 s (both of those: 5 steps) on 16 vCPUs, summing to 2.2 min."]}}